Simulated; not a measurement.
{"formula": "Ca6Bi2PS", "space_group": "P2_1/c", "property": "band gap", "method": {"name": "HSE06, without phonons or spin–orbit coupling", "program": "dft", "known_error": "In our tests HSE06 left no gap in two magnets that are measured to have one of about 1 eV or more."}, "notes": ["The calculation keeps the crystal's symmetry, so it could miss a gap that needs orbitals or charges to order, or atoms to pair."], "caution": "The crystal's structure or ground state is in some doubt; see the notes after the results.", "values": {"band_gap_eV": 0.0}, "structure": {"cell": {"a": 7.181, "b": 8.044, "c": 12.681, "beta": 124.47}, "sites": [["Ca", "4e", 0.1362, 0.0389, 0.2491], ["Ca", "4e", 0.2355, 0.6963, 0.0537], ["Ca", "4e", 0.3737, 0.1892, 0.0559], ["Bi", "4e", 0.2845, 0.0878, 0.7473], ["P", "2a", 0, 0, 0], ["S", "2d", 0.5, 0, 0.5]], "relaxed_in": "r²SCAN+rVV10", "starting_structure": "a calculated one from the Alexandria database"}, "ground_state": {"method": "r²SCAN+rVV10", "program": "dft", "energy_above_hull_meV_per_atom": 95, "band_gap_eV": 0.0, "band_gap_with_spin_orbit_eV": 0.0, "magnetic_order": "ferromagnetic"}, "notes_on_the_results": {"notes": ["The valence and conduction bands overlap, by at least 0.43 eV.", "It isn't counted as a half-metal in HSE06: the minority spin has a gap of 1.53 eV, but the Fermi level lies at or beyond its upper edge.", "The remaining notes are on the crystal's structure and ground state.", "DFT often gives a metal weak moments that the real one lacks, so this one's may not be real."]}, "run_times": {"this_property": ["HSE06 single point with band energies (20 atoms, 24 k-points, bands at 9 k-points, spin-polarised): 2.4 min on 32 vCPUs (Intel Xeon)."]}}